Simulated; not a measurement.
{"formula": "Cs2CaAg2(SCN)6·2H2O", "space_group": "P2_1/c", "property": "refractive index and optical absorption", "method": {"name": "r²SCAN+rVV10 by independent particles, moved to HSE06's gap, without excitons, local fields, phonons or spin–orbit coupling", "program": "dft", "known_error": "In our tests on 54 crystals with direct gaps over 1.2 eV, it missed the refractive index measured below the gap by 3% on average, while Abbe numbers were about a quarter too high, and absorption near the edge was often only half the measured."}, "notes": ["Local fields, which are strong in a molecule or a molecular ion, would lower the index most along its bonds, and can halve the birefringence, though they hardly changed a carbonate's.", "The remaining notes are on the crystal's structure and ground state.", "r²SCAN+rVV10 puts Cu's and Ag's filled d levels too high, so such a compound's gap is typically 0.6 to 1.1 eV too narrow, and can close."], "values": {"refractive_index_at_long_wavelengths": 1.84, "electronic_permittivity": 3.38, "refractive_index_at_589_nm": 1.89, "refractive_index_at_589_nm_by_polarisation": {"at 34° from a": 1.73, "at 30° from c": 1.92, "along b": 2.01}, "birefringence_at_long_wavelengths": 0.251, "birefringence_at_589_nm": 0.28, "abbe_number": 23, "onset_of_direct_absorption_at_1_per_μm_eV": 4.67, "onset_above_band_gap_eV": 0.23, "onset_of_direct_absorption_at_10_per_μm_eV": 4.9, "direct_absorption_at_589_nm_per_μm": 0, "efficiency_of_an_ideal_solar_cell_0.5_μm_thick_by_direct_absorption_percent": 0.0}, "structure": {"cell": {"a": 7.78, "b": 18.931, "c": 7.557, "beta": 94.67}, "sites": [["Cs", "4e", 0.2448, 0.1109, 0.4823], ["Ag", "4e", 0.2777, 0.7176, 0.9786], ["Ca", "2a", 0, 0, 0], ["C", "4e", 0.0017, 0.6778, 0.6393], ["C", "4e", 0.1884, 0.562, 0.12], ["C", "4e", 0.4706, 0.1523, 0.9625], ["O", "4e", 0.2941, 0.0153, 0.1059], ["N", "4e", 0.0359, 0.12, 0.9027], ["N", "4e", 0.0998, 0.5431, 0.2294], ["N", "4e", 0.4759, 0.1038, 0.8655], ["H", "4e", 0.3691, 0.5256, 0.6316], ["H", "4e", 0.3521, 0.0435, 0.0207], ["S", "4e", 0.0541, 0.7419, 0.2053], ["S", "4e", 0.3053, 0.5844, 0.9596], ["S", "4e", 0.4574, 0.2174, 0.1036]], "relaxed_in": "r²SCAN+rVV10", "starting_structure": "a measured one from the Crystallography Open Database"}, "ground_state": {"method": "r²SCAN+rVV10", "program": "dft", "energy_above_hull_meV_per_atom": 158, "magnetic_order": "none"}, "notes_on_the_results": {"notes": ["Every transition is moved up by 0.80 eV, which makes the least direct gap 4.50 eV, as in HSE06. The band gap in HSE06 is 4.44 eV, and without phonons nothing is absorbed between the two.", "The transition across r²SCAN+rVV10's least direct gap, at Γ, is weak: its Kane energy 2|p|²/m is 0.14 eV, as a mean over polarisations. That is summed over the 2 transitions within about 0.03 eV of the lowest. The first transition at that point whose mean Kane energy is 1 eV or more lies 0.42 eV higher.", "Some polarisation reaches 1 per μm at 4.58 eV, and at 4.82 eV all of them do, a spread of 0.24 eV. The first polarisation lies at 23° from c and the last at 31° from c, 53° apart.", "Up to 11 eV, the mean ε₂, smoothed by 0.1 eV, has a peak of 5.9 at 6.3 eV.", "The onsets share the error of HSE06's gap. In our tests on crystals other than halides to which it gave 4 to 6 eV, HSE06 missed 14 measured band gaps by 0.4 eV on average, nearly always too narrow, and 28 edges of absorption by as much, either way."]}, "run_times": {"this_property": ["HSE06 single point with band energies (58 atoms, 6 k-points, bands at 6 k-points): 54 s on 32 vCPUs (AMD EPYC).", "r²SCAN+rVV10 single point with independent-particle optics (58 atoms, 16 k-points, 396 bands, k·p interpolation between the k-points): 62 s on 16 vCPUs (AMD EPYC).", "r²SCAN+rVV10 single point with independent-particle optics (58 atoms, 16 k-points, 1 k-point for the optics, 124 empty bands): 70 s on 16 vCPUs (AMD EPYC).", "Together these used 64 vCPU-minutes."]}}